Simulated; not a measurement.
{"formula": "SrPt3Al2", "space_group": "P6/mmm", "property": "surface energy and work function", "of": {"face": "(1 0 -1 0)", "termination": "half a plane of SrPt, with Al at 1.64 Å beneath it as cut"}, "method": {"name": "r²SCAN on a slab", "program": "dft", "known_error": "In our r²SCAN tests, work functions were 0.2 eV too low on average and up to 0.7 (37 faces of 16 crystals), and five elements' mean surface energies within 21% of measurement; compounds' are untested."}, "notes": ["The surface stress is rough: in our test on one face of a metal, it went from 0.8 to 1.9 N/m with the mesh and the thickness.", "The cut leaves half of one plane on each side, and a face that ends in a whole plane can have very different values.", "The slab is bare and stoichiometric. A learned potential (PET-OMat) chose its cut and starting positions, from which r²SCAN relaxed it. A reconstruction may have been missed, and no other thickness was tried.", "The values leave out spin–orbit coupling."], "values": {"surface_energy_J_per_m2": 1.54, "work_function_eV": 3.0, "tensile_surface_stress_averaged_over_directions_N_per_m": 2.8, "outer_atoms_move_out_from_slab_middle_A": {"Sr": -0.2, "Pt": -0.13}}, "structure": {"cell": {"a": 5.69, "c": 3.902}, "sites": [["Sr", "1a", 0, 0, 0], ["Pt", "3g", 0.5, 0, 0.5], ["Al", "2c", "1/3", "2/3", 0]], "relaxed_in": "r²SCAN", "starting_structure": "a measured one from the Crystallography Open Database", "slab": {"atoms": 36, "thickness_A": 14.8, "surface_cell": {"a": 6.9, "b": 6.9, "gamma": 68.9}}}, "ground_state": {"method": "r²SCAN", "program": "dft", "energy_above_hull_meV_per_atom": 0, "magnetic_order": "none"}, "notes_on_the_results": {"notes": ["The cut breaks 27.0 Sr–Pt (3.45 Å), 13.5 Sr–Al (3.29 Å), 9.0 Pt–Al (2.55 Å), 9.0 Pt–Pt (2.85 Å) and 4.5 Sr–Sr (3.90 Å) bonds per nm², for the two new faces together.", "Another cut of this face gives 1.51 J/m², as the mean of its two sides."]}, "run_times": {"this_property": ["The learned potential PET-OMat, first guess at the structure, which DFT may not use (6 atoms): 11 s on 4 vCPUs (AMD EPYC).", "The learned potential PET-OMat, screening and relaxations of candidate slabs, 4 runs (at most 112 atoms): from 25 s (1 face) to 2.1 min (11 faces) on 16 vCPUs, summing to 3.5 min.", "r²SCAN relaxation in a fixed cell, 6 runs (cell with vacuum): from 21 s (18 atoms, 70 k-points, 5 steps) to 1.7 min (60 atoms, 18 k-points, 5 steps) on 16 vCPUs (AMD EPYC), summing to 6.2 min.", "r²SCAN single point, 9 runs: from 20 s (12 atoms, 896 k-points) to 2.6 min (48 atoms, 60 k-points, cell with vacuum) on 16 vCPUs (AMD EPYC), summing to 11 min.", "r²SCAN single point, 3 runs (6 atoms): from 13 s (1,700 k-points) to 45 s (1,960 k-points) on 4 vCPUs (AMD EPYC), summing to 97 s.", "Together these used 5.6 vCPU-hours.", "These runs were for 6 cuts of its faces together."]}}